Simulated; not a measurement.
{"formula": "KRe2O4F7", "space_group": "P2/c", "property": "electric field gradients and quadrupole couplings", "method": {"name": "r²SCAN+rVV10", "program": "dft", "known_error": "In our tests on 74 crystals, 83 quadrupole couplings of various elements lay typically 10% from the measured ones, and within 25% four times in five, though small ones can be far off."}, "notes": ["The gradients are for atoms at rest. Vzz is the tensor's principal value of largest size. A coupling is the size of eQVzz/h, for the isotope's tabulated quadrupole moment Q (Stone, IAEA, INDC(NDS)-0833, 2021). A site's number counts its element's sites in the structure's order. The gradients are calculated with harder PAW data than usual, which can change the gradients at elements other than Re by about a tenth.", "Spin–orbit coupling is left out, which can move the gradients at and beside Re. In our tests it moved some heavy elements' by next to nothing, and Bi's in Bi₂Se₃ by over half.", "The remaining notes are on the crystal's structure and ground state.", "The gap of a halide in r²SCAN+rVV10 is typically 25 to 35% too narrow, by our tests."], "structure": {"cell": {"a": 5.413, "b": 4.932, "c": 14.883, "beta": 105.39}, "sites": [["K", "2e", 0, 0.1629, 0.25], ["Re", "4g", 0.3737, 0.2563, 0.6085], ["O", "4g", 0.2502, 0.3907, 0.5028], ["O", "4g", 0.3615, 0.0926, 0.9032], ["F", "2f", 0.5, 0.8989, 0.25], ["F", "4g", 0.1183, 0.3799, 0.6682], ["F", "4g", 0.1736, 0.0564, 0.0941], ["F", "4g", 0.4501, 0.4386, 0.3351]], "relaxed_in": "r²SCAN+rVV10", "starting_structure": "a measured one from the Crystallography Open Database"}, "values": {"sites": {"K": {"Vzz_1e21_V_per_m2": 0.39, "asymmetry": 0.33, "isotope": "39K", "quadrupole_coupling_size_MHz": 0.568, "highest_NQR_line_MHz": 0.289}, "Re": {"Vzz_1e21_V_per_m2": -33.4, "asymmetry": 0.25, "Vzz_axis": "towards a neighbouring O", "isotope": "187Re", "quadrupole_coupling_size_MHz": 1566, "highest_NQR_line_MHz": 464}, "O1": {"Vzz_1e21_V_per_m2": 6.5, "asymmetry": 0.25, "isotope": "17O", "quadrupole_coupling_size_MHz": 4.03, "highest_NQR_line_MHz": 1.19}, "O2": {"Vzz_1e21_V_per_m2": 7.47, "asymmetry": 0.56, "isotope": "17O", "quadrupole_coupling_size_MHz": 4.63, "highest_NQR_line_MHz": 1.32}, "F1": {"Vzz_1e21_V_per_m2": 10.8, "asymmetry": 0.39}, "F2": {"Vzz_1e21_V_per_m2": 9.46, "asymmetry": 0.2}, "F3": {"Vzz_1e21_V_per_m2": 12.1, "asymmetry": 0.26}, "F4": {"Vzz_1e21_V_per_m2": 12.4, "asymmetry": 0.13}}}, "ground_state": {"method": "r²SCAN+rVV10", "program": "dft", "energy_above_hull_meV_per_atom": 0, "magnetic_order": "none"}, "notes_on_the_results": {"notes": ["By Löwdin's projections, Re's d orbitals hold 4.36 electrons, and dxy + dx²−y² − (dxz + dyz)/2 − dz² is −0.09, with z along the axis of Vzz. These counts move charge from anions to cations, so they compare only between sites with like neighbours, and to about 0.03 electron. A positive imbalance makes Vzz more positive, but uneven p orbitals, which aren't counted, often outweigh it.", "The remaining notes are on the crystal's structure and ground state.", "Its volume ends 8% smaller than in the measured structure from which it began. The calculation leaves out thermal and zero-point expansion."]}, "run_times": {"this_property": ["r²SCAN+rVV10 single point with electric field gradients (28 atoms, 100 k-points, 800 eV cutoff): 47 s on 16 vCPUs (AMD EPYC).", "r²SCAN+rVV10 single point (28 atoms, 100 k-points): 20 s on 16 vCPUs (AMD EPYC).", "Together these used 18 vCPU-minutes."]}}